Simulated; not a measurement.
{"formula": "Zr8C3N2", "space_group": "C2/m", "property": "surface energy and work function", "of": {"face": "(2 2 1)", "termination": "Zr8C3N2, with Zr8C3N2 at 2.33 Å beneath it as cut"}, "method": {"name": "r²SCAN on a slab", "program": "dft", "known_error": "In our r²SCAN tests, work functions were 0.2 eV too low on average and up to 0.7 (37 faces of 16 crystals), and five elements' mean surface energies within 21% of measurement; compounds' are untested."}, "notes": ["The surface stress is rough: in our test on one face of a metal, it went from 0.8 to 1.9 N/m with the mesh and the thickness.", "The slab is bare and stoichiometric. A learned potential (PET-OMat) chose its cut and starting positions, from which r²SCAN relaxed it. A reconstruction may have been missed, and no other thickness was tried."], "structure": {"cell": {"a": 11.428, "b": 6.597, "c": 5.742, "beta": 109.82}, "sites": [["Zr", "4i", 0.1203, 0, 0.7411], ["Zr", "4i", 0.3761, 0, 0.2734], ["Zr", "8j", 0.1249, 0.2419, 0.2638], ["C", "2a", 0, 0, 0], ["C", "4h", 0, 0.2507, 0.5], ["N", "4i", 0.2501, 0, 0.5012]], "relaxed_in": "r²SCAN", "starting_structure": "a calculated one from the Alexandria database", "slab": {"atoms": 65, "thickness_A": 11.7, "surface_cell": {"a": 6.6, "b": 13.24, "gamma": 89.7}}}, "values": {"surface_energy_J_per_m2": 1.8, "work_function_eV": 3.42, "tensile_surface_stress_averaged_over_directions_N_per_m": 2.5, "outer_atoms_move_out_from_slab_middle_A": {"Zr": {"least": -0.18, "greatest": 0.0}, "N": 0.03, "C": 0.05}}, "ground_state": {"method": "r²SCAN", "program": "dft", "energy_above_hull_meV_per_atom": 27, "magnetic_order": "none"}, "notes_on_the_results": {"notes": ["The cut breaks 36.6 Zr–Zr (3.13 to 3.52 Å), 6.9 Zr–C (2.27 to 2.33 Å) and 4.6 Zr–N (2.26 to 2.34 Å) bonds per nm², for the two new faces together."]}, "run_times": {"this_property": ["The learned potential PET-OMat, first guess at the structure, which DFT may not use (13 atoms): 7 s on 4 vCPUs (Intel Xeon).", "The learned potential PET-OMat, screening and relaxations of candidate slabs, 3 runs (at most 112 atoms): from 38 s (1 face) to 3.9 min (15 faces) on 16 vCPUs (AMD EPYC), summing to 5.2 min.", "r²SCAN relaxation in a fixed cell, 2 runs (cell with vacuum): 4 s (26 atoms, 42 k-points, 5 steps) and 6 s (65 atoms, 18 k-points, 6 steps) on one H100 GPU.", "r²SCAN relaxation in a fixed cell, 2 runs (cell with vacuum, 5 steps): 25 s (26 atoms, 36 k-points) and 90 s (52 atoms, 24 k-points) on 16 vCPUs.", "r²SCAN single point, 3 runs: from 81 s (65 atoms, 45 k-points, cell with vacuum) to 94 s (52 atoms, 45 k-points, cell with vacuum) on 16 vCPUs, summing to 4.3 min.", "r²SCAN single point, 4 runs: from 90 s (26 atoms, 90 k-points, cell with vacuum) to 2.6 min (13 atoms, 1,260 k-points) on 4 vCPUs, summing to 7.2 min.", "r²SCAN single point (26 atoms, 81 k-points, cell with vacuum): 4 s on one H100 GPU.", "Together these used 3.5 vCPU-hours and 13 s of an H100.", "These runs were for 4 cuts of its faces together."]}}